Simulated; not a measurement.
{"formula": "ThAu2Si2", "space_group": "I4/mmm", "property": "Seebeck coefficient against doping and temperature", "of": {"carriers": "electrons"}, "method": {"name": "Boltzmann equation at a constant relaxation time, on r²SCAN's bands with spin–orbit coupling", "program": "The DFT code and BoltzTraP2 26.3.1", "known_error": "In our tests on six undoped semimetals at 300 K, it had the wrong sign in four, and missed the measured coefficients by 9 to 177 μV/K. In later tests with the DFT code on ScAs and WSi₂, whose bands overlap by over 1 eV, it had the right signs, and missed their small coefficients by up to 7 μV/K. Our only test on a doped crystal whose bands overlap by over 0.1 eV in r²SCAN was Cu₃SbSe₄, which is really a semiconductor, and there it missed measured coefficients by up to 340 μV/K."}, "notes": ["Each mass is that of one parabolic band with as many electrons and the same conductivity or Seebeck coefficient. Those are of the electrons alone, and count the undoped crystal's own among them.", "The values without an axis are for grains of all orientations side by side.", "While one sign of carrier conducts, the coefficient depends on how the relaxation time changes with energy, and not on its length. The second set of values has scattering in proportion to the density of states, which in doped crystals missed measurements by more, nearly always falling short, and sometimes had the wrong sign. Among undoped semimetals it had the measured sign in CoSi, NbP, NbAs, TaAs and ScAs, but on r²SCAN's bands not in Fe₂VAl.", "Doping only moves the Fermi level in the static crystal's bands, which is crude at 10²¹ per cm³. Phonon drag and polarons are left out, and whether the crystal can be so doped or so heated isn't calculated."], "caution": "Some of these results are doubtful; see the notes after them.", "values": {"net_doping_per_cm3": [1e+18, 1e+19, 1e+20, 1e+21], "seebeck_coefficient_microvolt_per_K": {"300 K": [4, 4, 4, 5], "600 K": [4, 4, 4, 6], "900 K": [3, 3, 3, 4]}, "seebeck_coefficient_with_scattering_by_density_of_states_microvolt_per_K": {"300 K": [-5, -5, -6, -5], "600 K": [-4, -4, -4, 1], "900 K": [3, 3, 4, 8]}, "seebeck_coefficient_by_axis_microvolt_per_K": {"a": {"300 K": [4, 4, 4, 6], "600 K": [4, 4, 5, 8], "900 K": [4, 4, 4, 7]}, "c": {"300 K": [4, 4, 4, 2], "600 K": [4, 4, 3, 1], "900 K": [0, 0, 0, -5]}}, "conductivity_over_relaxation_time_1e18_per_ohm_m_s": {"300 K": [330, 330, 330, 320], "600 K": [330, 330, 330, 320], "900 K": [320, 320, 320, 320]}, "conductivity_over_relaxation_time_by_axis_1e18_per_ohm_m_s": {"a": {"300 K": [390, 390, 380, 360], "600 K": [380, 380, 380, 360], "900 K": [370, 370, 370, 360]}, "c": {"300 K": [230, 230, 230, 220], "600 K": [230, 230, 230, 220], "900 K": [230, 230, 230, 230]}}, "undoped_seebeck_coefficient_microvolt_per_K": {"300 K": 4, "600 K": 4, "900 K": 3}, "undoped_seebeck_coefficient_with_scattering_by_density_of_states_microvolt_per_K": {"300 K": -5, "600 K": -4, "900 K": 3}, "undoped_seebeck_coefficient_by_axis_microvolt_per_K": {"a": {"300 K": 4, "600 K": 4, "900 K": 4}, "c": {"300 K": 4, "600 K": 4, "900 K": 0}}, "undoped_conductivity_over_relaxation_time_1e18_per_ohm_m_s": {"300 K": 330, "600 K": 330, "900 K": 320}, "undoped_conductivity_over_relaxation_time_by_axis_1e18_per_ohm_m_s": {"a": {"300 K": 390, "600 K": 380, "900 K": 370}, "c": {"300 K": 230, "600 K": 230, "900 K": 230}}, "undoped_carriers_of_each_sign_per_cm3": {"300 K": 2.4e+21, "600 K": 2.5e+21, "900 K": 2.5e+21}, "fermi_level_above_the_conduction_band_bottom_eV": {"300 K": [0.74, 0.75, 0.75, 0.81], "600 K": [0.75, 0.75, 0.75, 0.82], "900 K": [0.75, 0.75, 0.75, 0.82]}, "conductivity_mass_in_electron_masses": {"300 K": [0.53, 0.53, 0.53, 0.54], "600 K": [0.54, 0.54, 0.54, 0.55], "900 K": [0.55, 0.55, 0.55, 0.56]}, "seebeck_mass_in_electron_masses": {"300 K": [0.99, 0.99, 0.99, 0.92], "600 K": [1.0, 1.0, 1.0, 1.0], "900 K": [1.1, 1.1, 1.1, 1.1]}, "overlap_of_these_bands_eV": 1.48}, "structure": {"cell": {"a": 4.355, "c": 10.098}, "sites": [["Th", "2a", 0, 0, 0], ["Au", "4d", 0, 0.5, 0.25], ["Si", "4e", 0, 0, 0.3855]], "relaxed_in": "r²SCAN", "starting_structure": "a calculated one from the Materials Project"}, "ground_state": {"method": "r²SCAN", "program": "dft", "energy_above_hull_meV_per_atom": 2, "magnetic_order": "none"}, "notes_on_the_results": {"notes": ["The undoped crystal's own electrons and holes change the coefficient by 10 μV/K or more up to 10²¹ per cm³ at 300 K, up to 10²¹ at 600 K and up to 10²¹ at 900 K, and the second set's often at heavier doping and lower temperature too. Those values, of which some even have their sign reversed, hang on the overlap, and on giving electrons and holes the same relaxation time. r²SCAN can close a real gap.", "The bands have an overlap of 1.48 eV, against an overlap of 1.58 eV without spin–orbit coupling. A narrow gap or an overlap can change much with the method, and these results with it. r²SCAN puts empty f bands too low and filled ones too high, so these results would be unreliable if the narrow f bands of Th lay near a band edge, which this calculation doesn't tell.", "Within 0.3 eV of their bottom, the conduction bands have minima at Γ (one valley).", "BoltzTraP2 interpolated the bands from 797 k-points that symmetry leaves distinct, and misses further points in and around the overlap by about 7 meV.", "If the real crystal has a gap, even HSE06 may leave it too narrow or closed, since the structure was relaxed without one, which can move the bonds that set it.", "The undoped values hang on the overlap, and the coefficient above all on the assumption that electrons and holes have the same relaxation time. At 300 and 600 K the two sets disagree even in its sign, so the bands alone don't settle it.", "No doping that was calculated gives the coefficient the carriers' own sign, so they have no power factor."]}, "run_times": {"this_property": ["r²SCAN+SOC single point with band energies, 4 runs (5 atoms, 512 k-points): from 9 s (bands at 48 k-points) to 23 s (bands at 256 k-points) on 16 vCPUs (AMD EPYC), summing to 73 s.", "BoltzTraP2, band interpolation and Boltzmann transport (5 atoms, 8 bands, 797 irreducible k-points): 42 s on 4 vCPUs (Intel Xeon).", "BoltzTraP2, band interpolation and search for valleys (5 atoms, 8 bands, 797 irreducible k-points): 35 s on 4 vCPUs (Intel Xeon).", "Together these used 25 vCPU-minutes."]}}